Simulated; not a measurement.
{"material": "amorphous Ga₂O₃", "defect": "Al in place of Ga", "method": "These results are calculated by density functional theory, in the hybrid HSE06 unless a key names another functional. The film is modelled by 6 periodic cells, with no surface, which were chosen from 8 for a low energy and a wide gap. First the learned potential PET-MAD-S 1.6 quenched them from the melt at about 50 K/ps, with springs to keep hot anions from pairing. r²SCAN then aged each by keeping whichever of over 100 local disturbances lowered it, and r²SCAN+rVV10 relaxed it to zero stress. Plain r²SCAN then relaxed its atoms once more. Each site is a random Ga atom of a cell. The film only relaxes about the defect, and isn't melted or annealed with it, so an impurity that was there during growth may be bonded otherwise. Our plane-wave PAW DFT code relaxed each charge at fixed volume and spin, first in r²SCAN (500 eV) from distorted starts and from the neighbouring charges' structures, and then in HSE06 (450 eV) from the best of those, at the k-point (¼, ¼, ¼), with Γ too for the band edges. Spin–orbit coupling and zero-point motion are left out. Charged cells have Kumagai and Oba's correction, and vertical levels that of Gake et al., both in our own code, with the film's dielectric constants from perturbation theory in r²SCAN, at Γ in one to three of its cells.", "known_error": "In our tests, mostly on vacancies, H and main-group guests in oxides and nitrides, a site's thermodynamic level in HSE06 moved by 0.05 eV in VASP at the same structures (root mean square), by 0.2 in a cell four times as large, and by 0.2 with 60% more starts, which moved a mean of six sites by 0.1. Most hardly moved, and a few by 1 eV or more. Those starts moved HSE06's vertical levels by 0.4 eV, and formation energies in both HSE06 and r²SCAN by 0.2, apart from two sites in Si₃N₄. Where we compared them, HSE06's gaps of such cells lay from about 1.5 eV under measured ones (SiO₂ and AlN) to about 1 over (Nb₂O₅), so whether a level near an edge is in a real film's gap isn't settled.", "check_against_measurements": "In HSE06, eleven vertical levels in amorphous oxides were 0.9 eV from measured absorption, photoemission and detrapping energies (root mean square), which misses our bar of 0.6, though an absorption also has the attraction that these leave out. The error in a change was 1.2 eV, against 2.1 for predicting none. HSE06's thermodynamic levels in two silicate glasses failed against redox potentials in melts: under 80% of pairs were in order, and changes were worse than predicting none. A melt compensates each charge and these cells don't, and the errors follow the defect's charge, by about 1 eV for each unit.", "definitions": "A level is the Fermi level at which two relaxed charges are equal in energy, whatever barrier lies between them. A vertical level keeps the atoms of its first charge, and has no attraction between electron and hole. Each method's edges are its own highest filled and lowest empty levels of the same cell with nothing added. They can be tail states, and they and the film's own traps can lie on the miscoordinated atoms that a fast quench leaves. U is the level at which a charge gains an electron less that at which it loses one. It is given only at sites where every carrier is on or beside the defect, and the spin on the Al changes in both steps with no bond between anions made or broken, so its mean needn't be the difference of the mean levels. A carrier counts as spread if under about half of it lies in a sphere of 15 atoms' volume. So small a cell can't hold a shallow, hydrogen-like state. A state with no unpaired electron is spin-restricted. Each method has its own state of each charge, which is the lowest that it found, except that one with a spread carrier has to be 0.7 eV lower to count, and one with a carrier trapped elsewhere 0.5 eV. Charges that weren't tried can be lower, as the film itself can trap further carriers. A bond is any contact within 0.45 Å of the covalent radii's sum that no third atom bridges at over 80°. Formation energies have the Fermi level at the method's own valence edge, and exchange atoms with fcc Al and α-Ga. They leave out what the glass itself gained, where undoing the defect shows a gain. If the Al held all the change, its formal valence would be the charge plus 3.", "charges_tried": ["+1", "0", "−1"], "sites": 6, "levels": [{"charges": "+1/0", "above_valence_edge_in_hse06_ev": {"mean": 0.61, "standard_deviation": 0.18, "sites": 6}, "below_conduction_edge_in_hse06_ev": {"mean": 3.14, "standard_deviation": 0.23, "sites": 6}, "above_valence_edge_by_site_in_hse06_ev": [0.37, 0.48, 0.52, 0.77, 0.81, 0.72], "above_valence_edge_where_all_carriers_are_on_or_beside_the_defect_in_hse06_ev": {"mean": 0.46, "standard_deviation": 0.08, "sites": 3}, "above_valence_edge_in_r2scan_ev": {"mean": -0.05, "standard_deviation": 0.1, "sites": 6}, "notes_on_hse06": ["At 3 of the 6 sites the spin changes on the atoms beside the Al, and hardly on the Al itself.", "At 3 of the 6 sites a carrier lies mainly on the film's atoms beyond the defect's first neighbours at charge +1, in a trap that the film has anyway or that the defect made."]}, {"charges": "0/−1", "above_valence_edge_in_hse06_ev": null, "below_conduction_edge_in_hse06_ev": null, "above_valence_edge_by_site_in_hse06_ev": [null, null, null, null, null, null], "notes_on_hse06": ["At all 6 sites there is no value, as a carrier is spread over the cell at charge −1."]}], "vertical_levels": [{"from_charge": "+1", "to_charge": "0", "above_valence_edge_in_hse06_ev": {"mean": 2.09, "standard_deviation": 0.4, "sites": 3}, "below_conduction_edge_in_hse06_ev": {"mean": 1.7, "standard_deviation": 0.42, "sites": 3}, "above_valence_edge_by_site_in_hse06_ev": [1.8, 1.92, 2.55, null, null, null], "notes_on_hse06": ["At 3 of the 6 sites there is no value, as a carrier lay away from the defect, the orbital nearest the gap wasn't the defect's, the changed state wasn't found on it, or a calculation failed. The mean leaves such sites out."]}], "states_in_hse06": [{"charge": "+1", "sites_by_where_its_carriers_lie": {"on or beside the defect": 3, "some trapped elsewhere in the film": 3}, "sites_where_it_is_the_lowest_of_the_charges_tried_somewhere_in_the_gap": 6, "sites_by_unpaired_electrons": {"1": 6}, "sites_by_element_with_most_spin": {"O": 6}, "the_guests_spin_and_bonds_are_of": "the 3 of these sites with no carrier elsewhere", "spin_on_the_added_Al_where_the_state_has_unpaired_electrons": {"mean": -0.01, "standard_deviation": 0.0, "sites": 3}, "bonds_of_the_added_Al": {"O": {"mean_number": 4.7, "mean_length_angstrom": 1.83}}, "formation_energy_in_r2scan_ev": {"mean": -2.88, "standard_deviation": 0.1, "sites": 6}}, {"charge": "0", "sites_where_it_is_the_lowest_of_the_charges_tried_somewhere_in_the_gap": 6, "sites_by_unpaired_electrons": {"0": 6}, "bonds_of_the_added_Al": {"O": {"mean_number": 4.7, "mean_length_angstrom": 1.84}}, "formation_energy_in_r2scan_ev": {"mean": -2.93, "standard_deviation": 0.07, "sites": 6}}, {"charge": "−1", "sites_by_where_its_carriers_lie": {"some spread over the cell": 6}, "sites_where_it_is_the_lowest_of_the_charges_tried_somewhere_in_the_gap": 0}], "film": {"cells": 6, "atoms_in_a_cell": {"Ga": 42, "O": 63}, "atoms_of_all_its_cells_by_number_of_bonds_in_r2scan": {"Ga": {"4": 111, "5": 120, "6": 21}, "O": {"2": 10, "3": 322, "4": 46}}, "density_in_r2scan_rvv10_g_per_cm3": 5.35, "static_dielectric_constant_in_r2scan": 11.3, "electronic_dielectric_constant_in_r2scan": 3.55, "gap_in_hse06_ev": 3.75, "gap_in_r2scan_ev": 2.55, "cells_found_to_trap_one_hole_stably_with_nothing_added_in_hse06": "6 of 6", "level_of_that_hole_above_valence_edge_in_hse06_ev": {"mean": 0.84, "standard_deviation": 0.19, "sites": 6}, "cells_found_to_trap_one_electron_stably_with_nothing_added_in_hse06": "0 of 6"}, "run_times": ["a batch of r²SCAN relaxations in our DFT code, 62 runs (105 atoms): 14 to 915 s each on 16 vCPUs (AMD EPYC).", "a batch of r²SCAN single points in our DFT code, 6 runs (105 atoms): 9 to 13 s each on 16 vCPUs (AMD EPYC).", "a batch of HSE06 relaxations in our DFT code, 31 runs (105 atoms): 57 to 2,220 s each on 16 vCPUs (AMD EPYC).", "a batch of HSE06 single points in our DFT code, 9 runs (105 atoms): 29 to 511 s each on 16 vCPUs (AMD EPYC)."]}